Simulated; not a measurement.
{"formula": "Rb6AlS4", "space_group": "P6_3mc", "property": "orbital make-up of the electronic states", "method": {"name": "r²SCAN+rVV10, with Löwdin's projections of the states", "program": "our DFT code", "known_error": "In our tests on 61 crystals, our DFT code and VASP agreed within 0.05 eV on a centre and 1 point on a share nine times in ten, but another choice of orbitals often changes a share by 10 to 60% of itself, and typically moves a centre by 0.1 eV, or by 0.3 for an early metal's d and 0.7 for a metal's p."}, "notes": ["Our DFT code projects the states on free atoms' orbitals, made orthogonal by Löwdin's method, and our own script averages over energy, so counts and shares are approximate."], "caution": "The crystal's structure or ground state is in some doubt; see the notes after the results.", "structure": {"cell": {"a": 10.324, "c": 7.821}, "sites": [["Rb", "6c", 0.1356, 0.8644, 0], ["Rb", "6c", 0.4703, 0.5297, 0.3059], ["Al", "2b", "1/3", "2/3", 0.7016], ["S", "2b", "1/3", "2/3", -0.0033], ["S", "6c", 0.2121, 0.7879, 0.6081]], "relaxed_in": "r²SCAN+rVV10", "starting_structure": "a calculated one from the Alexandria database"}, "values": {"filled_shells": null, "shares_at_the_fermi_level_percent": null}, "ground_state": {"method": "r²SCAN+rVV10", "program": "our DFT code", "energy_above_hull_meV_per_atom": 1, "magnetic_order": "ferromagnetic", "kind_of_order_is_decided_in_this_method": false}, "notes_on_the_results": {"notes": ["A run for this analysis departs from the ground state's: a moment differs by 0.64 μB. So one of the two isn't converged, or they are in different states. For that reason its figures, which follow, don't count as the crystal's values. Filled states per atom, of the shells that this analysis covers, with their centre, and in brackets their mean energies around the 10% and the 90% mark: Rb 4p, 6.0 electrons at −13.56 eV (−14.06 to −13.22); Al 3p, 1.7 electrons at −8.52 eV (−14.39 to −4.88); S 3p, 5.2 electrons at −3.98 eV (−5.58 to −3.26). Energies are from the Fermi level, and states are counted down to −17 eV. A shell may have gaps between its marks, and a little weight in a distant band can pull either one far out.", "A run for this analysis departs from the ground state's: a moment differs by 0.64 μB. So one of the two isn't converged, or they are in different states. For that reason its figures, which follow, don't count as the crystal's values. States at the Fermi level, per eV and per atom of each element: Al 3p 0.015 and S 3p 0.020. So the states there are 1% Al 3p, 6% S 3p and 92% in other orbitals. All the states, of both spins, per eV and atom: 0.116 at the Fermi level. Below it they average 0.144 over 0.3 eV and 0.060 over 1.5 eV, and above it 0.105 and 0.264. Within 1.5 eV of the Fermi level, and averaged over about 0.1 eV, that density is highest (0.74) at +1.45 eV. Unaveraged, it is under 0.002, as in a gap or a very light band, from about −3.11 to −0.86 eV. The empty d shell of Rb isn't projected on, though those of Ca, Sr and Ba are. So the other atoms' figures take in part of that weight, and can read up to about a fifth higher than they would beside one of those three.", "The remaining notes are on the crystal's structure and ground state.", "The magnetic order is undecided, since a rougher run with opposed spins, which are slight within the atomic spheres, ended near or below parallel spins and wasn't followed up. DFT often gives a metal weak moments that the real one lacks, so this one's may not be real.", "The ground state's Fermi level lies about 1.4 eV above a gap of about 1.9 eV, with 2 electrons between them for every 22 atoms."]}, "run_times": {"this_property": ["Our DFT code, r²SCAN+rVV10 single point with density of states, 2 runs (22 atoms, 576-point k-mesh for the density of states, spin-polarised): 3.0 min (252 k-points) and 4.4 min (80 k-points) on 16 vCPUs."]}}